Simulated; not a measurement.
{"formula": "BaTiO3", "space_group": "P4mm", "property": "point defect", "of": {"defect": "Cu on Ti's site"}, "method": {"name": "r²SCAN supercell at one k-point, searched from several starting structures in PBEsol, corrected for its size, and set against HSE06's band edges, with the energies of the states that are stable or nearly so from a larger supercell of 130 atoms", "program": "VASP 6.6.1, with our DFT code for the band edges and the permittivity, and pydefect 0.10.1 for the correction", "known_error": "Twenty-nine levels of Ti to Cu, nearly all in tetrahedral semiconductors, were 0.2 eV from measured ones on average, but both in gaps of over 3.5 eV were 0.8 too high; formation energies were 0.5 eV off for Schottky and Frenkel pairs, nearly all in halides, and a like calculation of neutral oxygen vacancies was 0.8 eV off; those tests had no larger supercell. This method failed a later check on 3d metals on a host atom's site, though it would have passed without the cases in Ge. It missed 8 of 35 measured levels, and we allowed at most a fifth. With each missed one put at a band edge, it was off by 19% of the gap on average, and a guess of mid-gap by 23%. That leaves out 10 more, which it hadn't been run for. Of the 19 in hosts other than Ge it missed 1, and was off by 10%, against that guess's 24%."}, "notes": ["Where Cu has a partly filled d or f shell, its levels are less sure, since r²SCAN misplaces such a shell.", "Each charge's spin was chosen at a k-point that splits degenerate levels, and in PBEsol unless another came close there, so a higher one may be the true one. Only the nearest neighbours are listed, so longer bonds may be left out. In such a compound of Ti, HSE06's gap may be too wide as well as too narrow, and the levels' depths err with it. The edges' error also passes into the formation energies of charged states, and of those with a shallow or localised carrier.", "The remaining notes are on the crystal's structure and ground state.", "The gap in r²SCAN is typically 20 to 30% too narrow, by our tests."], "caution": "Some of these results are doubtful; see the notes after them.", "values": {"host_band_gap_eV": 3.31, "stable_charges": [0, -1, -2, -3], "further_charges_may_be_stable": true, "transition_levels": [{"charges": "0/-1", "above_valence_band_eV": null, "below_conduction_band_eV": null}, {"charges": "-1/-2", "above_valence_band_eV": 1.18, "below_conduction_band_eV": 2.14}, {"charges": "-2/-3", "above_valence_band_eV": 2.59, "below_conduction_band_eV": 0.72}], "formation_energy_with_fermi_level_at_valence_band_top_eV": {"0": null, "-1": 2.32, "-2": 3.5, "-3": 6.09}, "formation_energy_with_fermi_level_in_mid_gap_eV": 0.19, "growth_for_these_energies": {"favours_the_defect": "most", "chemical_potentials_from_elements_at_0_K_eV": {"Cu": -0.45, "Ti": -8.86}, "in_equilibrium_with": ["O₂ gas at 1000 K and 1 bar", "solid Ba₂Cu₃O₆ from Alexandria", "solid Ba₂TiO₄ from the Materials Project"]}, "unpaired_electrons": {"-1": 2, "-2": 1, "-3": 0}, "capture_of_a_carrier": {"charge_before": -1, "captures": "electron", "zero_phonon_line_eV": 2.14, "relaxation_energy_eV": 1.0, "mean_phonon_energy_meV": 65, "huang_rhys_factor": 15.4, "classical_barrier_to_nonradiative_capture_eV": 0.33, "emission_peak_if_radiative_eV": 1.14, "emission_width_at_300_K_eV": 0.65}}, "structure": {"cell": {"a": 3.972, "c": 4.113}, "sites": [["Ba", "1a", 0, 0, 0], ["Ti", "1b", 0.5, 0.5, 0.4819], ["O", "1b", 0.5, 0.5, 0.0391], ["O", "2c", 0.5, 0, 0.5222]], "relaxed_in": "r²SCAN", "starting_structure": "a measured one from the Crystallography Open Database"}, "ground_state": {"method": "r²SCAN", "program": "our DFT code", "energy_above_hull_meV_per_atom": 0, "magnetic_order": "none"}, "notes_on_the_results": {"notes": ["By its imaginary polar vibration the perfect crystal would distort at 0 K, and these numbers are for the undistorted form.", "Charges from −1 to −3 were calculated, in a supercell of 60 atoms whose images lie 9.8 Å apart. There, at one mean-value k-point, away from Γ, VASP relaxed twelve defect structures with PBEsol, and then, with r²SCAN, the best at each charge that the defect held. A relaxation stops, often at its first step in the second functional, once it is predicted to gain under 4 meV more in the first or 8 meV in the second, and that gain is counted. One that runs out of steps may have up to 50 meV left. The size correction (after Kumagai and Oba) uses a static permittivity taken as 21 to over 200 by axis. In our DFT code's perturbation theory with r²SCAN a polar vibration is imaginary, at 129i cm⁻¹, so the crystal has no static permittivity of its own, and that vibration is taken as real and very soft.", "Aligned by the mean electrostatic potential, HSE06's valence-band top lies 0.71 eV below r²SCAN's, and its conduction-band bottom 0.42 eV above r²SCAN's, whose gap is 2.18 eV with the supercell's settings. Unless it is said below, a deep level stays put while those edges move, so its depth changes by that edge's shift.", "With r²SCAN, VASP also relaxed the states that are stable or nearly so in a larger supercell, of 130 atoms whose images lie 12.6 Å apart, and corrected them likewise. That changed their energies by −0.01 eV at −1, +0.12 eV at −2 and +0.15 eV at −3. The results include those changes, while the structures, the relaxation that follows a capture and any other state's energy are the first cell's. Counting from the valence-band top, the first cell alone gave (0/−1) not settled; (−1/−2) at 1.05 eV; (−2/−3) at 2.55 eV. A still larger cell might move (−1/−2) and the formation energy by up to as much again, either way.", "The level (0/−1) isn't given: a further hole may well be held like the one before it, but this method can't show how deeply. It isn't known whether the defect can turn positive.", "At a charge of −3, it has 6 O at 2.08 to 2.48 Å, where Ti had 6 O at 1.82 to 2.29 Å. At a charge of −2, with one unpaired electron and 63% of the atoms' spin on one Cu, it has 6 O at 2.03 to 2.30 Å, where Ti had 6 O at 1.82 to 2.29 Å. At a charge of −1, with two unpaired electrons and 46% of the atoms' spin on one Cu, it has 6 O at 2.02 to 2.23 Å, where Ti had 6 O at 1.82 to 2.29 Å.", "At a charge of −1 the defect can capture an electron from the conduction-band bottom, which frees 2.14 eV. The atoms then move, by 1.7 amu^½ Å in mass-weighted distance, and give 1.00 eV to phonons, so the emission peaks at 1.14 eV. Of that relaxation, 0.43 eV is the correction for the cell's size, mostly for the ions' polarisation beyond it. The motion and its forces are only those within the cell. By the forces that set off that motion, the phonons' mean energy is 65 meV, and so the Huang–Rhys factor is 15. That makes the band 0.60 eV wide at half its height in the cold, and 0.65 eV at 300 K. The two states' parabolas cross 0.33 eV up, which is the classical barrier to capture without light. Any error in HSE06's gap passes into these energies. Stiff modes rule the phonons' mean energy, so the Huang–Rhys factor is a lower bound. This isn't the light of a transition within Cu's own d or f shells, which wasn't calculated. In our tests in GaN, this method's emission peaks were 0.15 to 0.9 eV too low.", "These numbers aren't settled, and are only for information. With the Fermi level at the valence-band top, the formation energy came out at 2.32 eV or less at a charge of 0. A bound isn't a run's energy, but that of the next charge with a weakly bound carrier added.", "O₂ is taken as no richer than at 1000 K and 1 bar, and all else is at 0 K. With the Fermi level less than 1.56 eV below the conduction-band bottom its energy is below zero, so it would form until it had pushed the Fermi level back.", "Another form of this crystal is 2 meV per atom lower, so this one may be unstable to a distortion that this supercell can't hold.", "The functionals r²SCAN, HSE06 and DD-RSH-CAM agree that this defect can turn negative (an acceptor level), and that it is stable at a charge of 0, −1, −2 and −3. A level counts here however deep it is, and needn't dope the crystal. Further charges may be stable in each. Of the levels that can be compared, (−1/−2) differs most: r²SCAN, HSE06 and DD-RSH-CAM put it 36%, 16% and 25% of the way up their gaps, and differ by 20% of the gap. Levels that aren't settled in r²SCAN, HSE06 or DD-RSH-CAM are left out of this comparison, and the functionals may differ more on those. These results aren't independent: each hybrid starts from r²SCAN's structures and spins and tries no other charge, and r²SCAN takes HSE06's band edges."]}, "run_times": {"this_property": ["Our DFT code, r²SCAN single point (5 atoms, 128 k-points): 5 s on 4 vCPUs (AMD EPYC).", "Our DFT code, HSE06 single point (5 atoms, 128 k-points): 11 s on 16 vCPUs (AMD EPYC).", "Our DFT code, r²SCAN single point with band energies (5 atoms, 250 k-points, bands at 4 k-points): 5 s on 4 vCPUs (AMD EPYC).", "Our DFT code, r²SCAN DFPT Γ-point phonons, permittivity and Born charges with their ground state (5 atoms, 250 k-points, further k-points of its own for the field's response): 31 s on 4 vCPUs (Intel Xeon).", "pydefect, finite-size charge corrections, 20 runs: 2 to 4 s each on 4 vCPUs (AMD EPYC), summing to 45 s.", "Its runs, timed or not, include those on the perfect crystal, and any on an element, but not those behind its hull of competing phases."]}}